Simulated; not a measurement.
{"formula": "AcPt2Pb", "space_group": "Pmma", "property": "relaxed structure and formation energy", "method": {"name": "r²SCAN", "program": "dft", "known_error": "On alloys and other crystals with few anions or none in our tests, it missed measured formation enthalpies by 0.05 eV per atom and volumes by 1.5% on average."}, "notes": ["A learned potential took the relaxation's first steps, and DFT finished it. No distortion of lower symmetry was looked for, except any that an order of spins or orbitals brings, so the crystal may be unstable against one.", "The values with spin–orbit coupling rest on a further run, with no atom moved. All the others leave it out. In our tests on four compounds of Pb, formation energies lay 0.12 eV per atom below measured enthalpies on average without the coupling, and 0.03 below with it.", "The hull is built from a list of measured and predicted phases of these elements, in the same method. Most of those were relaxed by a learned potential and then loosely by DFT, which in a few left the potential's cell as it was.", "In our tests the cohesive energies of 22 transition metals missed by 0.4 eV per atom on average, and a compound carries its elements' errors in proportion.", "Without spin–orbit coupling, which lowers free atoms of Tl, Pb, Bi and Po, the cohesive energy is too high.", "The states at the Fermi level are averaged over about 0.1 eV.", "A label such as Pt1 counts that element's sites, in the structure's order.", "The formation energy is relative to fcc Ac, fcc Pt and fcc Pb.", "Our list of phases has no other structure of this formula, so none was compared.", "Actinium has no stable isotope, so this crystal is radioactive."], "structure": {"cell": {"a": 5.951, "b": 4.325, "c": 7.661}, "sites": [["Ac", "2e", 0.25, 0, 0.2419], ["Pt", "2b", 0, 0.5, 0], ["Pt", "2e", 0.25, 0, 0.8454], ["Pb", "2f", 0.25, 0.5, 0.6274]], "relaxed_in": "r²SCAN", "before_relaxation": {"source": "a calculated one from the Alexandria database", "space_group": "Pmma", "cell": {"a": 5.974, "b": 4.342, "c": 7.707}, "sites": [["Ac", "2e", 0.25, 0, 0.2419], ["Pt", "2b", 0, 0.5, 0], ["Pt", "2e", 0.25, 0, 0.8479], ["Pb", "2f", 0.25, 0.5, 0.6249]]}}, "values": {"formation_energy_eV_per_atom": -0.892, "energy_above_hull_meV_per_atom": 0, "cohesive_energy_eV_per_atom": 5.32, "band_gap_eV": 0.0, "states_at_fermi_level_per_eV_per_atom": 0.35, "unenhanced_sommerfeld_coefficient_mJ_per_K2_per_mol_of_atoms": 0.82, "density_g_per_cm3": 13.89, "volume_Å3_per_atom": 24.65, "magnetic_order": "none", "formation_energy_with_spin_orbit_eV_per_atom": -0.855, "band_gap_with_spin_orbit_eV": 0.0, "states_at_fermi_level_with_spin_orbit_per_eV_per_atom": 0.36, "dimensions_of_bonding": 3, "is_polar": false, "nearest_neighbours_Å": {"Pt–Pb": 2.73, "Pt–Pt": 2.88, "Ac–Pt": 3.04}, "neighbours": {"Ac": "7 Pt (1 at 3.04, 2 at 3.05 and 4 at 3.21 Å) and 6 Pb (2 at 3.66 and 4 at 3.81 Å)", "Pt1": "6 Pt (4 at 2.88 and 2 at 2.98 Å), 4 Ac at 3.21 Å and 2 Pb at 3.22 Å", "Pt2": "2 Pb at 2.73 Å, 4 Pt at 2.88 Å and 3 Ac (1 at 3.04 and 2 at 3.05 Å)", "Pb": "4 Pt (2 at 2.73 and 2 at 3.22 Å, the nearest two 105° apart), 2 Pb at 3.56 Å and 6 Ac (2 at 3.66 and 4 at 3.81 Å)"}, "lowest_mixture_of_other_formulas": [{"formula": "Ac7Pt16", "space_group": "I-42m", "share_of_atoms": 0.535, "formation_energy_eV_per_atom": -1.102, "structure_is_by_analogy": true}, {"formula": "AcPtPb", "space_group": "P-62m", "share_of_atoms": 0.262, "formation_energy_eV_per_atom": -0.965, "structure_is_by_analogy": true}, {"formula": "PtPb4", "space_group": "P4/nbm", "share_of_atoms": 0.203, "formation_energy_eV_per_atom": -0.169, "structure_is_from": "the Materials Project"}], "energy_above_that_mixture_meV_per_atom": -15}, "notes_on_the_results": {"notes": ["The relaxed crystal is itself among the listed phases, one from Alexandria.", "No lower state came from starting with parallel spins."]}, "run_times": {"relaxation_and_ground_state": ["The learned potential PET-MAD, first guess at the structure, which DFT may not use (8 atoms): 13 s on 4 vCPUs (AMD EPYC).", "r²SCAN single point, 5 runs (8 atoms): from 18 s (160 k-points, light settings) to 64 s (160 k-points, spin-polarised, light settings) on 4 vCPUs (Intel Xeon), summing to 3.4 min.", "r²SCAN relaxation (8 atoms, 200 k-points, 9 steps): 65 s on 16 vCPUs (Intel Xeon).", "r²SCAN single point with band energies (8 atoms, 224 k-points, bands at 212 k-points): 25 s on 16 vCPUs (Intel Xeon).", "r²SCAN single point with density of states (8 atoms, 108 k-points, 864-point k-mesh for the density of states): 16 s on 16 vCPUs (Intel Xeon).", "r²SCAN+SOC single point with density of states (8 atoms, 108 k-points, 864-point k-mesh for the density of states): 3.2 min on 16 vCPUs (Intel Xeon).", "Together these used 94 vCPU-minutes."]}}